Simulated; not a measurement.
{"formula": "MgIr2Zn6", "space_group": "R-3m", "property": "orbital make-up of the electronic states", "method": {"name": "r²SCAN, with Löwdin's projections of the states", "program": "our DFT code", "known_error": "In our tests on 61 crystals, our DFT code and VASP agreed within 0.05 eV on a centre and 1 point on a share nine times in ten, but another choice of orbitals often changes a share by 10 to 60% of itself, and typically moves a centre by 0.1 eV, or by 0.3 for an early metal's d and 0.7 for a metal's p."}, "notes": ["Our DFT code projects the states on free atoms' orbitals, made orthogonal by Löwdin's method, and our own script averages over energy, so counts and shares are approximate.", "A shell's centre is the mean energy of the middle 80% of its filled states, over all its element's atoms, and its marks are the means around their 10% and 90% points. Its count includes its share of the bonds, so a formally empty shell has one too.", "In our tests against measurement (in arXiv:1505.05245 and arXiv:2007.11150), r²SCAN put the d states of Zn and Cd 1.6 to 3.2 eV too high.", "Energies are from the Fermi level, and states are counted down to −12 eV, or −17 for Zn 3d. A shell may have gaps between its marks, so its centre is a mean and needn't be a level. Weight in a distant band can pull a mark far out, and the centre too.", "Densities of states are of both spins, and are converged to about 5%, except beside narrow peaks and in dips. Those at the Fermi level are averaged over about 0.1 eV, so beside a steep edge they take in its tail.", "These states are calculated without spin–orbit coupling, which would split Ir 5d."], "caution": "Some of these results are doubtful; see the notes after them.", "values": {"filled_shells": {"Ir 5d": {"electrons_per_atom": 8.6, "centre_eV": -2.75, "lower_mark_eV": -5.4, "upper_mark_eV": -1.2}, "Zn 3d": {"electrons_per_atom": 10.0, "centre_eV": -7.85, "lower_mark_eV": -8.5, "upper_mark_eV": -7.1}}, "states_at_the_fermi_level_per_eV_per_atom": 0.26, "mean_states_per_eV_per_atom_in_ranges_from_the_fermi_level": {"−1.5 to 0 eV": 0.31, "−0.3 to 0 eV": 0.24, "0 to 0.3 eV": 0.36, "0 to 1.5 eV": 0.25}, "shares_at_the_fermi_level_percent": {"Ir 5d": 42, "Zn 3d": 1, "the rest": 56}, "states_at_the_fermi_level_per_eV_per_atom_of_its_element": {"Ir 5d": 0.5, "Zn 3d": 0.006}}, "structure": {"cell": {"a": 7.326, "c": 8.093}, "sites": [["Mg", "3a", 0, 0, 0], ["Ir", "6c", 0, 0, 0.3233], ["Zn", "18g", 0.3286, 0, 0.5]], "relaxed_in": "r²SCAN", "starting_structure": "a calculated one from the Alexandria database"}, "ground_state": {"method": "r²SCAN", "program": "our DFT code", "energy_above_hull_meV_per_atom": 96, "magnetic_order": "none"}, "notes_on_the_results": {"notes": ["Within 1.5 eV of the Fermi level the density of states, per eV and atom and averaged over about 0.1 eV, is highest (0.51) at the lower end of that range. Within 1.5 eV of the Fermi level it is lowest (0.15) at +0.95 eV.", "The rest of the states lies in shells that aren't named, such as most elements' outer s, or in no orbital, as between the atoms. At the Fermi level it is so large that the named shells are a poor description. Most metals' empty p shells aren't projected on, so their neighbours' counts and shares take in part of that weight."]}, "run_times": {"this_property": ["Our DFT code, r²SCAN single point with density of states (9 atoms, 7×7×7 k-mesh, 13×13×13 k-mesh for the density of states): 13 s on 16 vCPUs (AMD EPYC)."]}}